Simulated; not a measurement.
{"formula": "NaYSn2Br8", "space_group": "P2/m", "property": "orbital make-up of the electronic states", "method": {"name": "r²SCAN+rVV10, with Löwdin's projections of the states", "program": "our DFT code", "known_error": "In our tests on 61 crystals, our DFT code and VASP agreed within 0.05 eV on a centre and 1 point on a share nine times in ten, but another choice of orbitals often changes a share by 10 to 60% of itself, and typically moves a centre by 0.1 eV, or by 0.3 for an early metal's d and 0.7 for a metal's p."}, "notes": ["Our DFT code projects the states on free atoms' orbitals, made orthogonal by Löwdin's method, and our own script averages over energy, so counts and shares are approximate.", "A shell's centre is the mean energy of the middle 80% of its filled states, over all its element's atoms, and its marks are the means around their 10% and 90% points. Its count includes its share of the bonds, so a formally empty shell has one too.", "Energies are from the valence-band top, and states are counted down to −17 eV. A shell may have gaps between its marks, so its centre is a mean and needn't be a level. Weight in a distant band can pull a mark far out, and the centre too.", "The shares of the highest filled and the lowest empty state are means over any states that are degenerate with them. Those within 0.3 eV can differ, since a flatter band nearby can outweigh that state.", "The rest of the states lies in shells that aren't named, such as most elements' outer s, or in no orbital, as between the atoms. Most metals' empty p shells aren't projected on, so their neighbours' counts and shares take in part of that weight.", "The d shell of Y is wide enough to take in part of the neighbours' states, so its weight in the filled states can be too high.", "These states are calculated without spin–orbit coupling, which would split Br 4p and Sn 5p.", "The remaining notes are on the crystal's structure and ground state.", "The gap of a halide in r²SCAN+rVV10 is typically 25 to 35% too narrow, by our tests."], "structure": {"cell": {"a": 6.612, "b": 8.498, "c": 7.056, "beta": 91.14}, "sites": [["Na", "1a", 0, 0, 0], ["Y", "1b", 0, 0.5, 0], ["Sn", "2l", 0.5, 0.2453, 0.5], ["Br", "2m", 0.2561, 0, 0.65], ["Br", "2n", 0.2224, 0.5, 0.6689], ["Br", "4o", 0.2466, 0.2585, 0.1453]], "relaxed_in": "r²SCAN+rVV10", "starting_structure": "a calculated one from the Alexandria database"}, "values": {"filled_shells": {"Y 4d": {"electrons_per_atom": 1.7, "centre_eV": null, "lower_mark_eV": null, "upper_mark_eV": -1.5}, "Sn 5s": {"electrons_per_atom": 2.0, "centre_eV": -4.95, "lower_mark_eV": -7.2, "upper_mark_eV": -0.3}, "Sn 5p": {"electrons_per_atom": 1.4, "centre_eV": null, "lower_mark_eV": null, "upper_mark_eV": -2.2}, "Br 4p": {"electrons_per_atom": 5.4, "centre_eV": -2.28, "lower_mark_eV": -3.7, "upper_mark_eV": -1.1}}, "shares_within_0.3_eV_of_the_valence_band_top_percent": {"Br 4p": 68, "Sn 5s": 27, "Y 4d": 1, "Sn 5p": 1, "the rest": 2}, "shares_within_0.3_eV_of_the_conduction_band_bottom_percent": {"Sn 5p": 50, "Y 4d": 34, "Br 4p": 7, "the rest": 10}, "shares_of_the_highest_filled_state_percent": {"Br 4p": 70, "Sn 5s": 27, "Sn 5p": 1, "Y 4d": 1, "the rest": 1}, "shares_of_the_lowest_empty_state_percent": {"Sn 5p": 47, "Y 4d": 43, "Br 4p": 2, "the rest": 8}}, "ground_state": {"method": "r²SCAN+rVV10", "program": "our DFT code", "energy_above_hull_meV_per_atom": 37, "magnetic_order": "none"}, "repeats": [{"of": "the analysis of the shells", "report": ["Where the record gives no value, any figure that this repeat has for it isn't a value either.", "Our own script projected VASP's r²SCAN+rVV10 states of our DFT code's structure on free atoms' orbitals, made orthogonal by Löwdin's method, so counts and shares are approximate.", "Filled states per atom, of the shells that this analysis covers, with their centre, and in brackets their mean energies around the 10% and the 90% mark: Y 4d, 1.7 electrons at −3.74 eV (−13.63 to −1.49); Sn 5s, 2.0 electrons at −4.92 eV (−7.14 to −0.32); Sn 5p, 1.4 electrons at −4.31 eV (−14.18 to −2.22); Br 4p, 5.4 electrons at −2.27 eV (−3.68 to −1.10).", "Energies are from the valence-band top, and states are counted down to −17 eV. A shell may have gaps between its marks, and a little weight in a distant band can pull either one far out. The d shell of Y is wide enough to take in part of its neighbours' states, so its count can be too high."]}, {"of": "the analysis of the band edges", "report": ["Where the record gives no value, any figure that this repeat has for it isn't a value either.", "Our own script projected VASP's r²SCAN+rVV10 states of our DFT code's structure on free atoms' orbitals, made orthogonal by Löwdin's method, so counts and shares are approximate.", "States within 0.3 eV of the valence-band top: 68% Br 4p, 28% Sn 5s, 1% Y 4d and 1% Sn 5p. The highest filled state itself is 69% Br 4p, 27% Sn 5s, 1% Sn 5p and 1% Y 4d.", "States within 0.3 eV of the conduction-band bottom: 51% Sn 5p, 33% Y 4d, 7% Br 4p and 10% in other orbitals. The lowest empty state itself is 48% Sn 5p, 42% Y 4d, 2% Br 4p and 8% in other orbitals.", "The analysis covers only Y 4d, Sn 5s, Sn 5p and Br 4p, so any other shell, such as the s of Na and Y, counts among the other orbitals, however large its part."]}], "notes_on_the_results": {"notes": ["Part of Y 4d lies far down, among the s bands, which pull its lower mark down to −13.8 eV, and can pull its centre too, which comes out at −3.78 eV, so neither is given as a value.", "Part of Sn 5p lies far down, among the s bands, which pull its lower mark down to −14.5 eV, and can pull its centre too, which comes out at −4.39 eV, so neither is given as a value."]}, "run_times": {"this_property": ["Our DFT code, r²SCAN+rVV10 single point with density of states (12 atoms, 48 k-points, 504-point k-mesh for the density of states): 33 s on 16 vCPUs (Intel Xeon)."]}}